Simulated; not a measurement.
{"material": "amorphous Si₂₃Se₇₇", "nominal_atomic_percent": {"Se": 77.0, "Si": 23.0}, "how_its_cells_were_made": "A learned potential (a NEP) cooled 6 melts of about 100 atoms (starting temperature 1200 K) at 0.7 K/ps, under 0.3 GPa, and another, PET-MAD, annealed them. VASP, in r²SCAN+rVV10 without spin, then relaxed each glass's atoms and volume at 0 K. The melts were cooled under a load, which was chosen to bring six trial glasses near their measured densities. So fast a quench leaves more disorder than a real glass has, and the composition may really crystallise or unmix.", "cell": "Number 1 of 6. One cell's values scatter about the glass's.", "atoms_in_the_cell": {"Se": 77, "Si": 23}, "structure": {"method": "A learned potential's quench, last relaxed in r²SCAN+rVV10 by our DFT code.", "cubic_cell_side_angstrom": 14.515, "positions_angstrom": {"Se": [[10.07, 14.28, 7.79], [8.51, 4.37, 10.58], [12.23, 13.22, 9.83], [11.49, 6.14, 12.1], [10.98, 3.51, 0.08], [8.65, 5.93, 14.48], [6.42, 8.93, 1.31], [3.33, 2.41, 1.25], [0.51, 1.34, 11.68], [0.88, 4.56, 3.15], [3.31, 10.19, 0.88], [5.52, 9.72, 12.08], [10.29, 11.4, 5.78], [6.96, 9.94, 4.55], [2.77, 13.87, 10.01], [13.18, 6.91, 5.18], [0.55, 11.08, 6.94], [9.52, 7.29, 8.55], [1.79, 0.76, 4.15], [3.08, 3.92, 11.82], [9.6, 2.7, 9.29], [6.86, 14.12, 9.4], [11.88, 8.36, 11.14], [5.72, 7.03, 6.33], [4.85, 0.55, 12.45], [9.18, 11.45, 2.02], [4.39, 10.22, 6.58], [6.56, 3.11, 10.8], [2.51, 7.62, 11.29], [8.26, 4.19, 5.95], [2.8, 4.27, 4.52], [10.3, 14.26, 0.27], [6.28, 14.18, 1.41], [0.03, 4.11, 14.12], [9.01, 10.89, 9.48], [6.01, 4.82, 5.54], [13.04, 12.4, 0.04], [4.11, 12.22, 3.67], [7.73, 8.89, 12.26], [2.76, 14.08, 7.68], [5.95, 6.66, 9.95], [0.02, 3.49, 6.53], [12.25, 10.84, 9.24], [5.23, 6.45, 13.61], [0.57, 13.41, 7.13], [4.09, 11.96, 10.56], [12.39, 3.49, 7.54], [0.85, 7.85, 5.21], [9.56, 7.69, 6.24], [10.6, 9.16, 14.29], [3.35, 9.04, 8.32], [13.56, 1.31, 1.64], [2.13, 13.73, 0.62], [7.34, 10.37, 7.87], [5.45, 1.65, 4.31], [11.85, 7.65, 8.94], [11.68, 4.1, 4.07], [8.21, 0.62, 6.55], [8.07, 1.89, 13.32], [5.46, 3.41, 1.03], [2.86, 5.37, 8.2], [12.53, 9.92, 3.05], [12.74, 1.42, 12.25], [11.27, 2.48, 5.76], [11.88, 13.49, 3.65], [8.64, 2.45, 2.61], [0.72, 11.87, 3.21], [1.16, 10.05, 14.44], [12.29, 6.54, 1.27], [0.03, 10.4, 9.13], [3.54, 8.94, 4.74], [7.33, 12.62, 12.85], [0.02, 5.0, 10.44], [10.37, 13.34, 11.3], [5.91, 3.19, 8.52], [9.5, 7.76, 3.14], [1.23, 8.27, 2.88]], "Si": [[4.78, 7.58, 11.66], [2.62, 10.26, 3.12], [11.27, 8.47, 1.87], [6.48, 1.78, 2.26], [6.68, 0.12, 13.74], [10.86, 11.42, 3.57], [7.98, 2.65, 7.63], [0.61, 12.05, 0.84], [8.94, 13.18, 9.49], [9.5, 1.84, 0.57], [8.65, 9.82, 6.07], [7.16, 7.62, 14.08], [4.47, 7.0, 8.25], [10.73, 6.88, 14.09], [12.22, 14.01, 1.45], [0.83, 3.57, 12.03], [3.37, 2.28, 3.54], [2.24, 5.51, 10.38], [12.98, 2.45, 14.26], [5.81, 13.34, 11.27], [2.43, 13.46, 2.9], [8.14, 9.51, 2.68], [13.78, 4.75, 4.79]]}}, "density": {"method": "The volume that VASP's r²SCAN+rVV10 gave after the learned potential's quench.", "known_error": "It was about 4% under the measured density in 32 chalcogenide glasses and films.", "g_per_cm3": 3.65}, "thermal_conductivity": {"method": "Calculated by the harmonic theory of Allen and Feldman, in r²SCAN+rVV10 without spin, by our plane-wave PAW DFT code. That relaxed the cell's atoms again at its volume, to 0.003 eV/Å, and found its force constants by perturbation theory, at 300 eV and Γ. They were interpolated to 4×4×4 wavevectors, with the long-ranged forces of the Born charges. A mode's diffusivity sums its couplings to the others by the heat flux, and we gave that sum's delta function a Gaussian's standard deviation of 0.45 meV, which is four spacings of the lower half of the modes. The modes have Bose–Einstein statistics, and the structure is frozen at every temperature. Anharmonicity, the long free paths of sound waves, any electrons' heat and a film's interfaces are left out.", "known_error": "It usually reads low, and it failed its check on changes. For about 35 chalcogenide glasses and films at room temperature, it gave a median of about 0.75 of the measured value, and 0.6 to 1.15 for eight in ten. Most bulk selenides read about 0.7, as did Ge₂Sb₂Te₅, the best-measured film, while one laboratory's films and two Te-rich glasses mostly read high. It followed the changes among bulk Ge–Ga–Se glasses, but among like tellurides it did worse than assuming none. Other temperatures are unchecked, and many such glasses soften or crystallise below 600 K.", "at_300_k_w_per_m_k": 0.139, "along_x_y_and_z_at_300_k_w_per_m_k": [0.162, 0.126, 0.128], "by_temperature_w_per_m_k": {"100 K": 0.118, "150 K": 0.127, "200 K": 0.133, "250 K": 0.136, "300 K": 0.139, "400 K": 0.141, "500 K": 0.142, "600 K": 0.143}}, "dielectric_response": {"method": "Perturbation theory in r²SCAN+rVV10 by our DFT code, on one shifted k-point, with the ions' part from the harmonic modes at Γ. One soft mode can dominate that part in a cell.", "known_error": "These weren't checked against measurements, and defect levels in a quenched cell's gap can inflate them. In 99 chalcogenide cells the electronic constant was a median 6% above that of a method in VASP, and the static one 9%.", "electronic_dielectric_constant": 5.51, "static_dielectric_constant": 7.05, "mean_born_charges_e": {"Se": -0.7, "Si": 2.33}}, "run_times": ["r²SCAN+rVV10 relaxation, perturbation theory with a field and Allen–Feldman sums in our DFT code (100 atoms): 942 s on 16 vCPUs (AMD EPYC)."]}